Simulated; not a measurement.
{"material": "Rh(001) on N-ended Ta₂N(11−21) (ε-Fe₂N structure)", "family": "metal films on ceramics with which they would react", "design": {"metal": "Rh(001)", "substrate": "Ta2N(11-21):N"}, "interface": "Rh(001) on N-ended Ta₂N(11−21) (ε-Fe₂N structure)", "metal_structure": "fcc", "model": "A clean film on a clean face, at 0 K. It is strained to a common cell with at least six of its atoms to a layer, and never to a smaller one or a multiple of that, even where the two lattices match, so it usually meets the face at many different sites. The work of adhesion is the work to part them, or twice the metal's surface energy if that is less. The contact angle follows from it by the Young–Dupré equation.", "method": "r²SCAN+rVV10 with PAW at 450 eV, in the DFT code. The learned potential PET-MAD searched for the face's reconstruction and the film's placing, and DFT relaxed the lowest that it found, with the ceramic's lower half held and the film's outer layers rigid. There is no dipole correction. Each material's crystal and surface energy, and an insulator's band edges, were calculated once beforehand, and aren't among this design's timed runs.", "check_against_measurements": {"summary": "This method failed its check. On 45 pairs that would react, changes in the work of adhesion were 1.3 J/m² from those of liquid drops, mostly read at second hand, where 0.45 was allowed and predicting none gives 0.94. Under half of the large changes had the right sign. The drops' works were divided by 0.78, for temperature. A real drop lies on the products of its reaction, while this film lies on the unreacted crystal. The angle was not scored, and the height and any barrier are unchecked.", "properties": {}}, "warnings": ["This face's ending names its highest atoms, or an ionic crystal's highest cation, which needn't make up its whole outer plane.", "To fit the cell, the film is strained by over 7% in one direction, far more than a thick film would hold. The work to part is that strained film's, while the metal's surface energy, which sets the contact angle and caps the work of adhesion, is the unstrained one."], "work_of_adhesion_J_per_m2": 3.69, "work_to_part_J_per_m2": 3.69, "work_to_part_before_sides_relax_J_per_m2": 4.52, "work_to_part_by_PET_MAD_J_per_m2": 3.1, "given_back_as_sides_relax_J_per_m2": {"film": 0.3, "ceramic": 0.53}, "contact_angle_degrees": 79, "metal_surface_energy_J_per_m2": 3.08, "ceramic_surface_energy_mean_of_both_faces_J_per_m2": 2.89, "first_layer_above_highest_ceramic_atom_angstrom": 1.39, "first_layer_to_nearest_ceramic_atom": {"Rh–Ta": {"least_angstrom": 2.56, "mean_angstrom": 2.76, "film_atoms": 14, "film_atoms_near_the_least": 13, "near_means_within_angstrom": 0.35}, "Rh–N": {"least_angstrom": 1.93, "mean_angstrom": 2.34, "film_atoms": 14, "film_atoms_near_the_least": 8, "near_means_within_angstrom": 0.35}}, "in_the_top_angstrom_of_a_cell_of_the_bare_face": "4 N and 3 Ta", "area_angstrom2": 102.1, "film_principal_strains": [0.0802, -0.0589], "angle_as_laid_between_film_shortest_in_plane_bond_and_face_shortest_repeat_degrees": 32.6, "k_mesh": [4, 2, 1], "crystals": ["Ta₂N is indexed in P-31m, with a = 5.279 Å, c = 4.921 Å, as DFT relaxed it. It started from the Materials Project's entry mp-1079438, which PET-MAD relaxed first."], "structure_relaxed_by_PET_MAD": {"cell_angstrom": [[7.217, 0.0, 0.0], [2.849, 14.149, 0.0], [0.0, 0.0, 26.325]], "elements": ["Ta", "Ta", "Ta", "Ta", "Ta", "Ta", "N", "N", "Ta", "Ta", "Ta", "Ta", "Ta", "Ta", "N", "N", "N", "N", "Ta", "Ta", "Ta", "Ta", "Ta", "Ta", "N", "N", "Ta", "Ta", "Ta", "Ta", "Ta", "Ta", "N", "N", "N", "N", "Ta", "Ta", "Ta", "Ta", "Ta", "Ta", "N", "N", "Ta", "Ta", "Ta", "Ta", "Ta", "Ta", "N", "N", "N", "N", "Ta", "Ta", "Ta", "Ta", "Ta", "Ta", "N", "N", "Ta", "Ta", "Ta", "Ta", "Ta", "Ta", "N", "N", "N", "N", "Rh", "Rh", "Rh", "Rh", "Rh", "Rh", "Rh", "Rh", "Rh", "Rh", "Rh", "Rh", "Rh", "Rh", "Rh", "Rh", "Rh", "Rh", "Rh", "Rh", "Rh", "Rh", "Rh", "Rh", "Rh", "Rh", "Rh", "Rh", "Rh", "Rh", "Rh", "Rh", "Rh", "Rh", "Rh", "Rh", "Rh", "Rh", "Rh", "Rh", "Rh", "Rh", "Rh", "Rh", "Rh", "Rh", "Rh", "Rh", "Rh", "Rh", "Rh", "Rh", "Rh", "Rh", "Rh", "Rh"], "positions_angstrom": [[5.106, 4.09, 5.674], [6.53, 11.165, 5.674], [3.019, 6.564, 5.656], [4.444, 13.639, 5.656], [6.937, 1.785, 5.663], [8.361, 8.86, 5.663], [1.862, 1.575, 5.519], [3.287, 8.65, 5.519], [2.045, 3.654, 5.948], [3.469, 10.729, 5.948], [3.994, 1.327, 5.938], [5.418, 8.402, 5.938], [7.42, 6.055, 5.875], [8.844, 13.13, 5.875], [7.181, 3.943, 5.5], [8.605, 11.017, 5.5], [3.555, 4.91, 6.831], [4.979, 11.984, 6.831], [1.729, 1.43, 7.822], [3.154, 8.504, 7.822], [7.042, 3.779, 7.852], [8.466, 10.854, 7.852], [5.095, 6.152, 7.803], [6.52, 13.227, 7.803], [7.208, 5.921, 7.96], [8.632, 12.996, 7.96], [5.968, 0.986, 8.215], [7.393, 8.061, 8.215], [2.098, 5.686, 8.199], [3.522, 12.761, 8.199], [4.06, 3.332, 8.212], [5.484, 10.407, 8.212], [3.608, 6.893, 9.187], [5.033, 13.968, 9.187], [7.47, 2.177, 9.187], [8.894, 9.252, 9.187], [7.047, 5.773, 10.151], [8.484, 12.844, 10.157], [3.651, 1.085, 10.207], [5.079, 8.159, 10.194], [1.701, 3.391, 10.221], [3.142, 10.471, 10.17], [3.823, 3.176, 10.411], [5.264, 10.259, 10.39], [4.085, 5.271, 10.479], [5.531, 12.351, 10.49], [5.961, 2.872, 10.605], [7.398, 9.959, 10.565], [0.685, 0.537, 10.501], [2.086, 7.597, 10.483], [7.529, 4.278, 13.677], [9.014, 11.208, 13.566], [5.603, 6.588, 11.529], [7.032, 13.639, 11.5], [3.662, 2.976, 12.639], [5.081, 10.076, 12.568], [1.74, 5.331, 12.725], [3.14, 12.408, 12.665], [5.745, 0.625, 12.531], [7.166, 7.665, 12.557], [0.588, 0.359, 12.604], [2.039, 7.412, 12.606], [0.809, 2.429, 12.893], [2.232, 9.5, 12.753], [2.633, 0.077, 12.955], [4.067, 7.178, 12.979], [5.877, 4.828, 12.758], [7.358, 11.962, 12.843], [4.172, 1.262, 13.631], [5.685, 8.51, 13.622], [3.794, 5.085, 12.621], [5.203, 12.154, 12.653], [13.736, 24.024, 15.082], [15.684, 26.006, 15.019], [13.283, 19.899, 15.193], [15.176, 21.781, 15.297], [17.132, 23.804, 14.669], [12.086, 26.093, 15.326], [11.137, 13.873, 15.184], [12.982, 15.944, 15.082], [15.021, 17.937, 15.14], [17.108, 20.085, 14.943], [11.834, 22.084, 15.02], [14.775, 13.889, 14.959], [16.669, 15.878, 15.139], [11.424, 17.889, 15.246], [11.771, 23.928, 16.93], [13.872, 26.023, 17.06], [11.55, 19.928, 17.102], [13.465, 21.952, 17.096], [15.544, 24.021, 17.01], [17.382, 26.003, 17.016], [9.283, 13.896, 17.073], [11.286, 15.894, 17.04], [13.223, 17.93, 17.074], [15.185, 19.9, 17.054], [17.17, 21.939, 16.985], [12.929, 13.87, 17.039], [14.849, 15.898, 17.055], [16.804, 17.882, 17.074], [13.666, 23.977, 18.931], [15.619, 25.999, 18.931], [13.367, 19.934, 18.931], [15.321, 21.956, 18.931], [17.274, 23.977, 18.931], [12.011, 25.999, 18.931], [11.115, 13.87, 18.931], [13.069, 15.892, 18.931], [15.022, 17.913, 18.931], [16.976, 19.934, 18.931], [11.712, 21.956, 18.931], [14.724, 13.87, 18.931], [16.677, 15.892, 18.931], [11.414, 17.913, 18.931], [11.862, 23.977, 20.825], [13.815, 25.999, 20.825], [11.563, 19.934, 20.825], [13.516, 21.956, 20.825], [15.47, 23.977, 20.825], [17.423, 25.999, 20.825], [9.311, 13.87, 20.825], [11.264, 15.892, 20.825], [13.218, 17.913, 20.825], [15.171, 19.934, 20.825], [17.125, 21.956, 20.825], [12.92, 13.87, 20.825], [14.873, 15.892, 20.825], [16.826, 17.913, 20.825]]}, "structure_relaxed_by_DFT": {"cell_angstrom": [[7.217, 0.0, 0.0], [2.849, 14.149, 0.0], [0.0, 0.0, 26.325]], "elements": ["Ta", "Ta", "Ta", "Ta", "Ta", "Ta", "N", "N", "Ta", "Ta", "Ta", "Ta", "Ta", "Ta", "N", "N", "N", "N", "Ta", "Ta", "Ta", "Ta", "Ta", "Ta", "N", "N", "Ta", "Ta", "Ta", "Ta", "Ta", "Ta", "N", "N", "N", "N", "Ta", "Ta", "Ta", "Ta", "Ta", "Ta", "N", "N", "Ta", "Ta", "Ta", "Ta", "Ta", "Ta", "N", "N", "N", "N", "Ta", "Ta", "Ta", "Ta", "Ta", "Ta", "N", "N", "Ta", "Ta", "Ta", "Ta", "Ta", "Ta", "N", "N", "N", "N", "Rh", "Rh", "Rh", "Rh", "Rh", "Rh", "Rh", "Rh", "Rh", "Rh", "Rh", "Rh", "Rh", "Rh", "Rh", "Rh", "Rh", "Rh", "Rh", "Rh", "Rh", "Rh", "Rh", "Rh", "Rh", "Rh", "Rh", "Rh", "Rh", "Rh", "Rh", "Rh", "Rh", "Rh", "Rh", "Rh", "Rh", "Rh", "Rh", "Rh", "Rh", "Rh", "Rh", "Rh", "Rh", "Rh", "Rh", "Rh", "Rh", "Rh", "Rh", "Rh", "Rh", "Rh", "Rh", "Rh"], "positions_angstrom": [[5.106, 4.09, 5.674], [6.53, 11.165, 5.674], [3.019, 6.564, 5.656], [4.444, 13.639, 5.656], [6.937, 1.785, 5.663], [8.361, 8.86, 5.663], [1.862, 1.575, 5.519], [3.287, 8.65, 5.519], [2.045, 3.654, 5.948], [3.469, 10.729, 5.948], [3.994, 1.327, 5.938], [5.418, 8.402, 5.938], [7.42, 6.055, 5.875], [8.844, 13.13, 5.875], [7.181, 3.943, 5.5], [8.605, 11.017, 5.5], [3.555, 4.91, 6.831], [4.979, 11.984, 6.831], [1.729, 1.43, 7.822], [3.154, 8.504, 7.822], [7.042, 3.779, 7.852], [8.466, 10.854, 7.852], [5.095, 6.152, 7.803], [6.52, 13.227, 7.803], [7.208, 5.921, 7.96], [8.632, 12.996, 7.96], [5.968, 0.986, 8.215], [7.393, 8.061, 8.215], [2.098, 5.686, 8.199], [3.522, 12.761, 8.199], [4.06, 3.332, 8.212], [5.484, 10.407, 8.212], [3.608, 6.893, 9.187], [5.033, 13.968, 9.187], [7.47, 2.177, 9.187], [8.894, 9.252, 9.187], [7.03, 5.789, 10.125], [8.466, 12.859, 10.12], [3.647, 1.094, 10.191], [5.082, 8.167, 10.184], [1.709, 3.4, 10.213], [3.142, 10.48, 10.159], [3.817, 3.186, 10.445], [5.258, 10.282, 10.415], [4.073, 5.292, 10.495], [5.52, 12.378, 10.505], [5.95, 2.899, 10.579], [7.393, 9.986, 10.542], [0.686, 0.542, 10.515], [2.102, 7.606, 10.504], [7.545, 4.334, 13.681], [8.945, 11.184, 13.575], [5.594, 6.602, 11.504], [7.03, 13.65, 11.475], [3.687, 2.995, 12.689], [5.105, 10.08, 12.565], [1.768, 5.371, 12.76], [3.168, 12.428, 12.835], [5.718, 0.634, 12.476], [7.146, 7.691, 12.507], [0.577, 0.364, 12.603], [2.047, 7.414, 12.629], [0.762, 2.442, 12.878], [2.223, 9.513, 12.737], [2.627, 0.118, 12.912], [4.082, 7.212, 12.986], [5.903, 4.825, 12.704], [7.355, 11.968, 12.802], [4.184, 1.222, 13.654], [5.72, 8.536, 13.635], [3.811, 5.11, 12.606], [5.201, 12.184, 12.7], [13.701, 23.95, 15.071], [15.581, 25.979, 14.839], [13.351, 19.903, 15.194], [15.203, 21.777, 15.284], [17.168, 23.832, 14.693], [12.158, 26.137, 15.295], [11.143, 13.912, 15.196], [13.03, 15.934, 15.11], [15.032, 17.937, 15.088], [17.074, 20.04, 14.947], [11.796, 22.01, 15.004], [14.764, 13.863, 14.935], [16.678, 15.891, 15.091], [11.498, 17.895, 15.181], [11.794, 23.942, 16.907], [13.915, 26.042, 17.026], [11.571, 19.926, 17.052], [13.475, 21.965, 17.051], [15.542, 24.018, 16.961], [17.382, 26.001, 16.928], [9.295, 13.899, 17.04], [11.29, 15.911, 17.019], [13.239, 17.917, 17.049], [15.214, 19.912, 17.033], [17.184, 21.94, 16.967], [12.966, 13.896, 17.02], [14.888, 15.918, 17.021], [16.829, 17.901, 17.017], [13.683, 23.982, 18.885], [15.636, 26.003, 18.885], [13.384, 19.939, 18.885], [15.338, 21.96, 18.885], [17.291, 23.982, 18.885], [12.028, 26.003, 18.885], [11.133, 13.875, 18.885], [13.086, 15.896, 18.885], [15.039, 17.918, 18.885], [16.993, 19.939, 18.885], [11.73, 21.96, 18.885], [14.741, 13.875, 18.885], [16.694, 15.896, 18.885], [11.431, 17.918, 18.885], [11.879, 23.982, 20.779], [13.832, 26.003, 20.779], [11.58, 19.939, 20.779], [13.534, 21.96, 20.779], [15.487, 23.982, 20.779], [17.441, 26.003, 20.779], [9.328, 13.875, 20.779], [11.282, 15.896, 20.779], [13.235, 17.918, 20.779], [15.189, 19.939, 20.779], [17.142, 21.96, 20.779], [12.937, 13.875, 20.779], [14.89, 15.896, 20.779], [16.844, 17.918, 20.779]]}, "notes_on_the_results": {"warnings": ["By PET-MAD's energies of known phases, these two would react, by 0.36 eV an atom. This is their contact before any new phase has grown."]}, "run_times": ["search of a film's placings with PET-MAD (128 atoms): 153 s on 16 vCPUs (AMD EPYC).", "r²SCAN+rVV10 relaxation of a slab, 5 runs (56 to 128 atoms): 43 to 1,189 s each on 16 vCPUs (Intel Xeon)."]}